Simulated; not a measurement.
{"formula": "BaTe4O9", "space_group": "C2/c", "property": "the electronic and static permittivities, Born charges and optical vibrations at Γ", "method": {"name": "the dielectric response, starting from the crystal as relaxed in LDA", "program": "our DFT code", "run_in": "LDA", "as_run": ["Our DFT code calculated the response to a field and the vibrations at Γ by perturbation theory in LDA, for the relaxed crystal. The k-mesh may be coarse for the vibrations. It wasn't refined further, since a small error in their forces would change the static permittivity by under 4%."], "by_quantity": ["birefringence: LDA, of the electrons alone, at long wavelengths; in size", "refractive index: LDA, of the electrons alone, at long wavelengths"], "in_general": "Perturbation theory gives the electronic permittivity and, except in most magnets, the Born charges. Where it can't take the ground state's functional, another stands in. Harmonic vibrations give the ions' part. Against measurements, r²SCAN's electronic permittivity was typically 5% off (HSE06's 2%), at worst 31% high or 66% low, and the top frequency 3%. Across 120 crystals, r²SCAN's static permittivity was typically 4% off below 20, and 21% above. Our DFT code gives the electrons' response and force constants. A repeat uses VASP. Our own scripts take slopes where runs give only forces or Berry phases, impose symmetry and sum rules, find the modes, and apply Gonze and Lee's formulas."}, "notes": ["Our DFT code calculated the response to a field and the vibrations at Γ by perturbation theory in LDA, for the relaxed crystal. The k-mesh may be coarse for the vibrations. It wasn't refined further, since a small error in their forces would change the static permittivity by under 4%."], "caution": "Some of these results are doubtful; see the notes after them.", "structure": {"cell": {"a": 19.069, "b": 4.383, "c": 22.848, "beta": 112.46}, "sites": [["Ba", "8f", 0.2106, 0.199, 0.1606], ["Te", "8f", 0.0351, 0.341, 0.6505], ["Te", "8f", 0.0873, 0.3457, 0.5132], ["Te", "8f", 0.1094, 0.1566, 0.2804], ["Te", "8f", 0.1976, -0.0021, 0.4504], ["O", "8f", 0.0068, 0.484, 0.0557], ["O", "8f", 0.0562, 0.2453, 0.1803], ["O", "8f", 0.0879, 0.2515, 0.746], ["O", "8f", 0.1123, 0.2596, 0.4341], ["O", "8f", 0.1256, 0.284, 0.6395], ["O", "8f", 0.1384, 0.2876, 0.0314], ["O", "8f", 0.1659, 0.0941, 0.8604], ["O", "8f", 0.2027, 0.2182, 0.2753], ["O", "8f", 0.2349, 0.1834, 0.5514]], "relaxed_in": "LDA", "starting_structure": "a measured one from the Crystallography Open Database"}, "values": {"electronic_permittivity": 4.8, "static_permittivity": 20.0, "refractive_index": 2.19, "birefringence": 0.17, "lowest_optical_vibration_at_Γ_in_cm⁻¹": 19, "highest_vibration_at_Γ_without_the_longitudinal_shift_in_cm⁻¹": 774, "highest_vibration_at_Γ_with_the_longitudinal_shift_in_cm⁻¹": 775}, "notes_on_the_results": {"notes": ["Electronic permittivity ε∞, with the ions held: 4.57 along b, and from 4.53 to 5.29 in the plane of a and c, with a mean of 4.80. Well below the gap and above the vibrations, the mean gives a refractive index of 2.190, and the birefringence is 0.170.", "Born charges in e, as means over directions, with their range over an element's sites: Ba +2.85, Te +4.30 to +4.56, O −2.69 to −1.83.", "Static permittivity, with the ions free and the cell held: 12.1 along b, and from 16.9 to 31.0 in the plane of a and c, with a mean of 20.0. Of the 15.2 that the ions add to the mean, 1.79 comes from the vibration at 256 cm⁻¹ (kinetic energy 81% O and 18% Te), 1.39 from that at 99 cm⁻¹ (57% Te, 32% O and 11% Ba) and 1.25 from that at 65 cm⁻¹ (40% Te, 38% Ba and 22% O). The lowest vibration that adds 0.1 or more is at 37 cm⁻¹ (77% Te and 20% O), and adds 0.17. The polar vibrations' mean frequency, weighted by what each adds and taken over inverse squares, is 107 cm⁻¹.", "Optical vibrations at Γ, without the longitudinal shift, run from 19 to 774 cm⁻¹, and number 165. The lowest one's kinetic energy is 73% Te and 19% O, and the highest one's 90% O. With the field that a long polar wave brings, the highest frequency in any direction is 775 cm⁻¹.", "The lowest frequency is too near zero to tell whether the crystal would distort, since for such a vibration a real one under 20 cm⁻¹ can't be told from an imaginary one."], "on_the_method": {"caveats": ["The lowest frequency is too near zero to tell whether the crystal would distort, since for such a vibration a real one under 20 cm⁻¹ can't be told from an imaginary one."]}}, "run_times": {"this_calculation": ["Our DFT code, LDA DFPT Γ-point phonons, permittivity and Born charges with their ground state (56 atoms, 12 k-points, further k-points of its own for the field's response): 4.0 min on 16 vCPUs (AMD EPYC)."]}}